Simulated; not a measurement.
{"formula": "Bi4SnS7", "space_group": "P-3m1", "property": "surface energy and band edges", "of": {"face": "(0 0 0 1)", "terminations": ["S, with Bi at 1.43 Å, S at 3.29 Å and Bi at 5.15 Å beneath it as cut", "S, with Bi at 1.42 Å, S at 3.30 Å and Sn at 4.99 Å beneath it as cut"]}, "method": {"name": "r²SCAN+rVV10 on a slab, with HSE06 for the band edges that are marked so", "program": "dft", "known_error": "In our tests on ten faces, ionisation energies were on average 0.4 eV off in HSE06 and 0.8 in r²SCAN, and up to 1.1 and 1.7 too low (MgO), and seven faces' affinities 0.3 and 0.4 eV off on average, and up to 0.9 and 1.2; the surface energy is untested."}, "notes": ["Layers, chains or molecules can stay where the learned potential left them, with forces under the limit, so the outer atoms' moves are unsure.", "The cut breaks no bond between nearest neighbours.", "The slab's two sides differ, so its energy and stress are their means, and any pair of numbers is in the order of the terminations.", "The slab is bare and stoichiometric. A learned potential (PET-OMat) chose its cut and starting positions, from which r²SCAN+rVV10 relaxed it, with its middle held. A reconstruction may have been missed.", "The remaining notes are on the crystal's structure and ground state.", "The ground state's two gaps alone don't show whether spin–orbit coupling has inverted the bands.", "Without spin–orbit coupling, the gap in r²SCAN+rVV10 of a compound of Pb, Bi or Po can be far wider than the real one, as it is in PbTe and Bi₂Te₃.", "With spin–orbit coupling a gap in r²SCAN+rVV10 is usually too narrow, unless the bands are inverted, so it needn't be nearer the real one than the gap without."], "caution": "Some of these results are doubtful; see the notes after them.", "structure": {"cell": {"a": 4.027, "c": 22.076}, "sites": [["Bi", "2d", "1/3", "2/3", 0.1619], ["Bi", "2d", "1/3", "2/3", 0.4158], ["Sn", "1a", 0, 0, 0], ["S", "1b", 0, 0, 0.5], ["S", "2c", 0, 0, 0.2261], ["S", "2d", "1/3", "2/3", 0.6489], ["S", "2d", "1/3", "2/3", 0.9234]], "relaxed_in": "r²SCAN+rVV10", "starting_structure": "a calculated one, made by putting other elements into a structure from the Materials Project or the Crystallography Open Database and relaxing it with the learned potential PET-OMat", "slab": {"atoms": 24, "thickness_A": 44.2, "surface_cell": {"a": 4.03, "b": 4.03, "gamma": 120.0}}}, "values": {"mean_surface_energy_J_per_m2": 0.14, "cleavage_energy_meV_per_A2": 17.9, "ionisation_energy_eV": [6.12, 6.1], "electron_affinity_eV": [5.33, 5.31], "ionisation_energy_hse06_eV": [6.32, 6.3], "electron_affinity_hse06_eV": [5.25, 5.23], "mean_tensile_surface_stress_averaged_over_directions_N_per_m": 0.1, "outer_atoms_move_out_from_slab_middle_A": [{"S": 0.0}, {"S": 0.0}]}, "ground_state": {"method": "r²SCAN+rVV10", "program": "dft", "energy_above_hull_meV_per_atom": 42, "magnetic_order": "none"}, "notes_on_the_results": {"notes": ["The values leave out spin–orbit coupling, which takes the crystal's gap from 0.79 to 0.26 eV, and can move both band edges. If it inverts the bands, the real face may have states that cross the gap.", "The remaining notes are on the crystal's structure and ground state.", "Another structure of this formula, one built by analogy with a form of SnSb₄S₇, in space group P2_1/m, lies 16 meV per atom below the crystal."]}, "run_times": {"this_property": ["The learned potential PET-OMat, first guess at the structure, which DFT may not use (12 atoms): 12 s on 4 vCPUs (AMD EPYC).", "The learned potential PET-OMat, screening and relaxations of candidate slabs (at most 128 atoms, 14 faces): 6.4 min on 16 vCPUs (AMD EPYC).", "r²SCAN+rVV10 single point, 2 runs (24 atoms, 49 k-points, cell with vacuum): 5 to 17 s each on 16 vCPUs.", "r²SCAN+rVV10 single point, 3 runs (12 atoms): from 10 s (16 k-points, cell with vacuum) to 16 s (49 k-points, cell with vacuum) on 4 vCPUs (Intel Xeon), summing to 37 s.", "r²SCAN+rVV10 relaxation in a fixed cell, 2 runs (36 k-points, cell with vacuum): 4 s (12 atoms, 4 steps) and 19 s (24 atoms, 2 steps) on 16 vCPUs.", "r²SCAN+rVV10 single point with band energies (24 atoms, 49 k-points, bands at 16 k-points, cell with vacuum): 28 s on 16 vCPUs (Intel Xeon).", "r²SCAN+rVV10 single point with band energies (12 atoms, 98 k-points, bands at 1 k-point): 13 s on 4 vCPUs (Intel Xeon).", "HSE06 single point with band energies (12 atoms, 98 k-points, bands at 2 k-points): 45 s on 16 vCPUs (Intel Xeon).", "HSE06 single point (12 atoms, 16 k-points, cell with vacuum): 12 s on 16 vCPUs (AMD EPYC).", "Together these used 2.4 vCPU-hours."]}}